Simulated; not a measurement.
{"case": "Na as an interstitial at the interface of Si₀.₇₅Ge₀.₂₅ on Si(001)", "method": "The results below are calculated by density functional theory, and not measured. Each follows the name of its functional. The learned potential PET-MAD relaxed 139 starting structures. From its lowest, the roomiest holes and displacements of the best, r²SCAN in our DFT code (PAW, 500 eV, Gaussian smearing of 0.1 eV) relaxed 36 to 0.02 eV/Å on a shifted 3×3 k-mesh, and gave the listed sites' values on 7×7. The cell keeps the clean superlattice's size. HSE06, also in our DFT code, ran on the whole cell at r²SCAN's structures. Its value is its difference from r²SCAN on 3×3, added to r²SCAN's. Taking that on 2×2 instead moves the energies and shifts that are given by up to 0.01 eV. Band edges are the bulk crystal's in the same functional, placed in the cell by the potential at its atoms. For the lower density, only each region's lowest site, and any undistorted rival of a distorted one, were relaxed again by r²SCAN in a wider cell, with spin where they had it and values on 4×4. The meshes leave a change of under about 0.03 eV between the densities unresolved. A site has spin only where a moment is given. Nothing has spin–orbit coupling.", "check_against_measurements": "Eight partition energies, of B, P and As between Si or Ge and SiGe and of Be and Zn at junctions on GaAs and InP, were compared with values worked out from measured concentrations, after scaling to the measured alloy where that differed. r²SCAN had the preferred side right in all eight and missed them by 0.05 eV (root mean square), and HSE06 by 0.07 eV, against 0.12 eV for guessing no preference. Arsenic was tested only against Ge, and the values on Si are means over two ordered alloys, of which that with 25% Ge gave P no preference. No measurement tested the segregation energies to the interface itself, the shifts, the offsets, any interstitial, any other dopant or host, or any other sort of junction.", "numerical_checks": "In 13 cases at such junctions, r²SCAN single points in VASP came within 0.02 eV of our DFT code's for one segregation energy each and any shift, and a finer k-mesh moved those by up to 0.02 eV. A longer search found no lower site for that energy. In eight more, with Li, Na, Cu, Br, Tl, Pb, Sc and Cd, r²SCAN in VASP came within 0.03 eV.", "limits": "This is one ordered interface at 0 K, with one dopant atom in each cell. It has no steps, dislocations, vacancies, clusters or second phases, which can dominate a real sample, and nothing tests whether so much of the dopant would dissolve.", "interface": "Calculated figures here are r²SCAN's, unless another method is named. The cell is a coherent (001) superlattice of 27 Å of Si and 28 Å of Si₀.₇₅Ge₀.₂₅, in the diamond structure, at r²SCAN's lattice constant of Si (a = 5.444 Å). The Si₀.₇₅Ge₀.₂₅ is compressed by 0.9% in the plane. The Si₀.₇₅Ge₀.₂₅ is an ordered stand-in for the random alloy, in which every atom has one Ge and three Si neighbours. Its planes come in pairs, alternately of pure Si and half Ge, and it ends at both faces in one plane of pure Si. The atoms and the period were relaxed in r²SCAN from the ideal lattice's sites. No intermixed or stepped interface was tried, and there are no dislocations.", "definitions": "The segregation energy is that of the cell with Na on the lowest site found at the interface, less that with it on the lowest found in one side's interior, both as an interstitial. It is negative where the dopant prefers the interface, which reaches from about 2.7 Å under the boundary to 2.8 Å over it. The boundary is the height at which Si, below, meets Si₀.₇₅Ge₀.₂₅. The energies in sites count from that lowest site at the interface. Every cell is neutral and has one dopant, so in an interior too the dopants form a sheet. Its carriers can pass to the other side, 1 to 2 nm away, so that reference isn't a bulk crystal's at a set Fermi level. The shift is the rise that the dopant gives to the bands of Si₀.₇₅Ge₀.₂₅ against those of Si, from the electrostatic potential at each side's deep atoms, followed along its slope to the boundary. Only one of the cell's two interfaces is doped. An offset is the edge of Si₀.₇₅Ge₀.₂₅ less that of Si. Na was also tried in place of Ge or Si, with DFT only where the potential put that near the lowest. Sites that replace different atoms are compared at the chemical potentials that the crystals Si and Si₃Ge set.", "warnings": ["The alloy is one ordered arrangement. In r²SCAN two such alloys on Si departed from a steady trend with Ge by about 0.1 eV in the conduction offset and 0.06 eV in donors' energies, so smaller values needn't have a random alloy's sign."], "dopant_density_in_1e14_per_cm2": 1.69, "segregation_energy_eV": {"from the interior of Si": {"r2SCAN": -0.16, "HSE06": -0.16}, "from the interior of Si₀.₇₅Ge₀.₂₅": {"r2SCAN": 0.01, "HSE06": 0.02}}, "band_offset_shift_eV": {"r2SCAN": null, "HSE06": null}, "lowest_site_at_the_interface": {"relaxed_in": "r2SCAN", "place": "the interface", "sort": "as an interstitial", "height_over_the_boundary_A": 2.1, "neighbours": "3 Ge at 2.51 to 2.78 Å and 7 Si at 2.52 to 2.84 Å"}, "partition_energy_eV": {"inside Si₀.₇₅Ge₀.₂₅ less inside Si": {"r2SCAN": -0.17, "HSE06": -0.17}}, "band_offsets_eV": {"r2SCAN": {"clean": {"valence": 0.17, "conduction": -0.06}}, "HSE06": {"clean": {"valence": 0.2, "conduction": -0.05}}}, "at_a_lower_density_in_r2SCAN": {"dopant_density_in_1e14_per_cm2": 0.84, "segregation_energy_eV": {"from the interior of Si": -0.17, "from the interior of Si₀.₇₅Ge₀.₂₅": 0.02}, "band_offset_shift_eV": null, "neighbours_at_the_interface": "3 Ge at 2.52 to 2.78 Å and 7 Si at 2.53 to 2.82 Å"}, "sites": [{"relaxed_in": "r2SCAN", "place": "the interior of Si", "sort": "as an interstitial", "height_over_the_boundary_A": -14.3, "neighbours": "10 Si at 2.50 to 2.80 Å", "counts_as_the_interface": false, "energy_eV": {"r2SCAN": 0.16, "HSE06": 0.16}}, {"relaxed_in": "r2SCAN", "place": "the interior of Si", "sort": "as an interstitial", "height_over_the_boundary_A": -12.9, "neighbours": "10 Si at 2.50 to 2.80 Å", "counts_as_the_interface": false, "energy_eV": {"r2SCAN": 0.16}}, {"relaxed_in": "r2SCAN", "place": "the interface", "sort": "as an interstitial", "height_over_the_boundary_A": -0.7, "neighbours": "9 Si at 2.51 to 2.82 Å and 1 Ge at 2.79 Å", "counts_as_the_interface": true, "energy_eV": {"r2SCAN": 0.11}, "band_offset_shift_eV": {"r2SCAN": null}}, {"relaxed_in": "r2SCAN", "place": "the interface", "sort": "as an interstitial", "height_over_the_boundary_A": 0.7, "neighbours": "1 Ge at 2.49 Å and 9 Si at 2.50 to 2.84 Å", "counts_as_the_interface": true, "energy_eV": {"r2SCAN": 0.15}, "band_offset_shift_eV": {"r2SCAN": null}}, {"relaxed_in": "r2SCAN", "place": "the interface", "sort": "as an interstitial", "height_over_the_boundary_A": 0.7, "neighbours": "2 Ge at 2.51 to 2.81 Å and 8 Si at 2.52 to 2.83 Å", "counts_as_the_interface": true, "energy_eV": {"r2SCAN": 0.05, "HSE06": 0.05}, "band_offset_shift_eV": {"r2SCAN": null, "HSE06": null}}, {"relaxed_in": "r2SCAN", "place": "the interface", "sort": "as an interstitial", "height_over_the_boundary_A": 2.1, "neighbours": "3 Ge at 2.51 to 2.78 Å and 7 Si at 2.52 to 2.84 Å", "counts_as_the_interface": true, "energy_eV": {"r2SCAN": 0.0, "HSE06": 0.0}, "band_offset_shift_eV": {"r2SCAN": null, "HSE06": null}}, {"relaxed_in": "r2SCAN", "place": "the interior of Si₀.₇₅Ge₀.₂₅", "sort": "as an interstitial", "height_over_the_boundary_A": 13.2, "neighbours": "3 Ge at 2.51 to 2.78 Å and 7 Si at 2.52 to 2.84 Å", "counts_as_the_interface": false, "energy_eV": {"r2SCAN": -0.01, "HSE06": -0.02}}, {"relaxed_in": "r2SCAN", "place": "the interior of Si₀.₇₅Ge₀.₂₅", "sort": "as an interstitial", "height_over_the_boundary_A": 14.5, "neighbours": "3 Ge at 2.51 to 2.78 Å and 7 Si at 2.52 to 2.84 Å", "counts_as_the_interface": false, "energy_eV": {"r2SCAN": -0.01}}], "change_in_an_electrons_potential_energy": {"about": "In r²SCAN, with the dopant on that lowest site: the median over the other atoms in slices of 4 Å, against the deep atoms of Si.", "height_over_the_boundary_A": [-26, -22, -18, -14, -10, -6, -2, 2, 6, 10, 15, 18, 21, 26], "eV": [0.03, 0.03, 0.02, 0.01, -0.02, -0.09, -0.24, -0.41, -0.24, -0.09, -0.02, 0.01, 0.02, 0.03]}, "why_null": ["For r²SCAN's shift, HSE06's shift, the lower density's shift and a shift in sites: the doped cell has a partly filled band or bent bands, so that the shift depends on where it's read."], "structures": {"about": "Cartesian positions in Å, both relaxed in r²SCAN. The doped one has the lowest site at the interface, and began from PET-MAD's relaxed structure. Atoms count from 1.", "cell": [[7.6995, 0.0, 0.0], [0.0, 7.6995, 0.0], [0.0, 0.0, 54.8742]], "boundary_z": 27.24, "clean": ["Si 3.846 1.933 0.700", "Si -0.004 5.783 0.701", "Si 3.846 5.768 0.700", "Si -0.004 1.918 0.701", "Si 0.004 0.001 2.069", "Si 3.854 3.850 2.068", "Si 3.840 0.001 2.056", "Si -0.010 3.850 2.056", "Si 1.925 0.001 3.429", "Si 5.775 3.850 3.429", "Si 5.769 0.001 3.417", "Si 1.920 3.850 3.417", "Si 1.923 1.928 4.784", "Si 5.772 5.778 4.784", "Si 1.923 5.772 4.784", "Si 5.773 1.923 4.784", "Si 3.848 1.926 6.145", "Si -0.002 5.776 6.145", "Si 3.848 5.774 6.145", "Si -0.002 1.924 6.145", "Si -0.001 0.000 7.507", "Si 3.849 3.850 7.507", "Si 3.847 0.000 7.505", "Si -0.003 3.850 7.505", "Si 1.924 0.000 8.868", "Si 5.773 3.850 8.868", "Si 5.773 0.000 8.866", "Si 1.923 3.850 8.866", "Si 1.923 1.925 10.228", "Si 5.774 5.775 10.228", "Si 1.924 5.774 10.228", "Si 5.773 1.925 10.228", "Si 3.849 1.925 11.589", "Si -0.001 5.775 11.589", "Si 3.849 5.774 11.589", "Si -0.001 1.925 11.589", "Si -0.001 0.000 12.950", "Si 3.849 3.850 12.950", "Si 3.849 0.000 12.950", "Si -0.001 3.850 12.950", "Si 1.924 0.000 14.311", "Si 5.774 3.850 14.311", "Si 5.774 0.000 14.311", "Si 1.924 3.850 14.311", "Si 1.925 1.925 15.672", "Si 5.774 5.775 15.672", "Si 1.924 5.775 15.672", "Si 5.774 1.925 15.671", "Si 3.850 1.925 17.033", "Si 0.000 5.774 17.033", "Si 3.849 5.775 17.033", "Si 0.000 1.926 17.032", "Si 0.000 0.000 18.393", "Si 3.849 3.850 18.392", "Si 3.850 0.000 18.395", "Si 0.001 3.850 18.394", "Si 1.924 0.001 19.754", "Si 5.774 3.850 19.753", "Si 5.776 0.000 19.755", "Si 1.926 3.850 19.755", "Si 1.926 1.924 21.116", "Si 5.776 5.774 21.115", "Si 1.926 5.776 21.115", "Si 5.775 1.927 21.115", "Si 3.851 1.923 22.476", "Si 0.001 5.772 22.476", "Si 3.851 5.778 22.476", "Si 0.001 1.928 22.476", "Si -0.001 0.001 23.831", "Si 3.849 3.851 23.831", "Si 3.854 0.001 23.844", "Si 0.005 3.851 23.844", "Si 1.919 0.001 25.192", "Si 5.769 3.850 25.192", "Si 5.784 0.001 25.205", "Si 1.934 3.850 25.205", "Si 1.928 1.918 26.560", "Si 5.777 5.768 26.560", "Si 1.928 5.782 26.560", "Si 5.777 1.933 26.560", "Si 3.853 1.898 27.918", "Si 0.003 5.748 27.918", "Si 3.853 5.802 27.918", "Si 0.003 1.952 27.918", "Ge -0.027 0.001 29.292", "Ge 3.822 3.850 29.292", "Si 3.879 0.001 29.307", "Si 0.029 3.850 29.307", "Ge 1.944 0.000 30.704", "Ge 5.794 3.849 30.704", "Si 5.760 0.000 30.717", "Si 1.910 3.850 30.717", "Si 1.927 1.941 32.093", "Si 5.776 5.791 32.093", "Si 1.927 5.758 32.093", "Si 5.776 1.908 32.093", "Si 3.851 1.904 33.449", "Si 0.002 5.754 33.448", "Si 3.851 5.795 33.448", "Si 0.002 1.945 33.448", "Ge -0.022 0.000 34.829", "Ge 3.828 3.850 34.829", "Si 3.871 0.000 34.832", "Si 0.022 3.849 34.832", "Ge 1.947 -0.001 36.241", "Ge 5.796 3.849 36.241", "Si 5.756 -0.001 36.242", "Si 1.907 3.849 36.242", "Si 1.925 1.943 37.624", "Si 5.775 5.793 37.624", "Si 1.925 5.755 37.624", "Si 5.775 1.905 37.624", "Si 3.850 1.905 38.979", "Si 0.000 5.754 38.980", "Si 3.850 5.794 38.980", "Si 0.000 1.944 38.980", "Ge -0.022 0.000 40.361", "Ge 3.828 3.849 40.361", "Si 3.869 0.000 40.362", "Si 0.018 3.849 40.363", "Ge 1.946 0.000 41.774", "Ge 5.795 3.850 41.773", "Si 5.754 -0.001 41.772", "Si 1.904 3.850 41.772", "Si 1.923 1.944 43.155", "Si 5.773 5.794 43.155", "Si 1.923 5.755 43.155", "Si 5.773 1.905 43.155", "Si 3.848 1.905 44.511", "Si -0.002 5.756 44.510", "Si 3.848 5.793 44.510", "Si -0.002 1.943 44.511", "Ge -0.023 -0.001 45.893", "Ge 3.827 3.850 45.893", "Si 3.866 -0.001 45.892", "Si 0.017 3.850 45.892", "Ge 1.945 0.000 47.306", "Ge 5.795 3.850 47.306", "Si 5.752 0.000 47.302", "Si 1.901 3.849 47.302", "Si 1.922 1.945 48.687", "Si 5.772 5.795 48.686", "Si 1.922 5.754 48.686", "Si 5.772 1.904 48.686", "Si 3.847 1.909 50.042", "Si -0.003 5.758 50.042", "Si 3.847 5.791 50.042", "Si -0.003 1.941 50.041", "Ge -0.020 0.000 51.430", "Ge 3.830 3.850 51.430", "Si 3.864 0.000 51.417", "Si 0.014 3.850 51.418", "Ge 1.952 0.001 52.843", "Ge 5.801 3.850 52.842", "Si 5.745 0.000 52.828", "Si 1.895 3.850 52.828", "Si 1.921 1.952 54.216", "Si 5.771 5.802 54.217", "Si 1.921 5.748 54.217", "Si 5.771 1.899 54.217"], "doped": ["Si 3.845 1.931 0.696", "Si -0.005 5.781 0.696", "Si 3.845 5.767 0.696", "Si -0.005 1.917 0.696", "Si 0.004 -0.001 2.060", "Si 3.853 3.849 2.060", "Si 3.839 -0.001 2.047", "Si -0.011 3.849 2.047", "Si 1.924 -0.001 3.417", "Si 5.774 3.849 3.417", "Si 5.768 -0.001 3.404", "Si 1.918 3.849 3.404", "Si 1.922 1.927 4.767", "Si 5.771 5.777 4.767", "Si 1.922 5.771 4.767", "Si 5.771 1.921 4.767", "Si 3.847 1.925 6.124", "Si -0.003 5.775 6.124", "Si 3.847 5.773 6.124", "Si -0.003 1.923 6.124", "Si -0.002 -0.001 7.482", "Si 3.848 3.849 7.482", "Si 3.846 -0.001 7.480", "Si -0.004 3.849 7.480", "Si 1.923 0.000 8.839", "Si 5.772 3.849 8.839", "Si 5.771 0.000 8.837", "Si 1.922 3.849 8.837", "Si 1.923 1.925 10.195", "Si 5.772 5.775 10.195", "Si 1.922 5.774 10.194", "Si 5.772 1.924 10.195", "Si 3.847 1.925 11.552", "Si -0.002 5.775 11.551", "Si 3.847 5.774 11.551", "Si -0.002 1.925 11.552", "Si -0.001 0.000 12.908", "Si 3.848 3.850 12.908", "Si 3.847 0.000 12.908", "Si -0.002 3.850 12.908", "Si 1.923 0.000 14.266", "Si 5.773 3.851 14.264", "Si 5.773 0.000 14.264", "Si 1.923 3.851 14.266", "Si 1.923 1.925 15.623", "Si 5.773 5.775 15.622", "Si 1.923 5.775 15.624", "Si 5.773 1.925 15.620", "Si 3.850 1.925 16.978", "Si -0.002 5.775 16.980", "Si 3.849 5.776 16.980", "Si -0.003 1.927 16.978", "Si -0.003 0.003 18.334", "Si 3.850 3.849 18.335", "Si 3.851 0.002 18.336", "Si -0.003 3.850 18.337", "Si 1.923 0.005 19.688", "Si 5.773 3.850 19.696", "Si 5.775 0.003 19.697", "Si 1.925 3.848 19.689", "Si 1.924 1.926 21.051", "Si 5.774 5.776 21.052", "Si 1.924 5.777 21.038", "Si 5.774 1.927 21.058", "Si 3.846 1.925 22.413", "Si 0.007 5.774 22.400", "Si 3.841 5.781 22.400", "Si 0.003 1.929 22.412", "Si 0.009 -0.004 23.756", "Si 3.835 3.859 23.755", "Si 3.840 -0.003 23.769", "Si 0.014 3.857 23.768", "Si 1.918 -0.006 25.138", "Si 5.767 3.886 25.092", "Si 5.782 -0.032 25.105", "Si 1.932 3.864 25.148", "Si 1.926 1.924 26.489", "Si 5.776 5.770 26.506", "Si 1.926 5.784 26.523", "Si 5.775 1.933 26.391", "Si 3.953 1.896 27.817", "Si -0.007 5.751 27.868", "Si 3.859 5.806 27.868", "Si -0.101 1.965 27.816", "Ge -0.069 -0.034 29.279", "Ge 3.861 3.892 29.281", "Si 3.921 -0.037 29.293", "Si -0.013 3.894 29.295", "Ge 1.952 -0.121 30.804", "Ge 5.795 3.855 30.739", "Si 5.757 -0.006 30.747", "Si 1.901 3.947 30.800", "Si 1.926 1.941 32.154", "Si 5.776 5.793 32.130", "Si 1.926 5.740 32.259", "Si 5.776 1.905 32.118", "Si 3.861 1.904 33.487", "Si -0.036 5.752 33.532", "Si 3.888 5.791 33.532", "Si -0.009 1.946 33.488", "Ge -0.030 0.012 34.888", "Ge 3.837 3.835 34.890", "Si 3.878 0.010 34.888", "Si 0.014 3.837 34.890", "Ge 1.948 0.001 36.290", "Ge 5.799 3.840 36.308", "Si 5.754 0.006 36.305", "Si 1.905 3.845 36.291", "Si 1.925 1.943 37.672", "Si 5.775 5.793 37.673", "Si 1.925 5.753 37.666", "Si 5.775 1.902 37.688", "Si 3.846 1.904 39.029", "Si 0.002 5.754 39.021", "Si 3.848 5.793 39.022", "Si 0.004 1.942 39.029", "Ge -0.019 -0.004 40.404", "Ge 3.826 3.850 40.403", "Si 3.867 -0.003 40.404", "Si 0.021 3.850 40.403", "Ge 1.947 -0.003 41.814", "Ge 5.796 3.849 41.810", "Si 5.754 -0.002 41.809", "Si 1.904 3.850 41.812", "Si 1.924 1.943 43.188", "Si 5.774 5.793 43.188", "Si 1.924 5.753 43.191", "Si 5.774 1.904 43.186", "Si 3.849 1.905 44.539", "Si -0.002 5.754 44.540", "Si 3.849 5.792 44.541", "Si -0.002 1.942 44.539", "Ge -0.023 -0.001 45.919", "Ge 3.828 3.848 45.919", "Si 3.867 -0.001 45.917", "Si 0.017 3.848 45.917", "Ge 1.946 -0.001 47.326", "Ge 5.796 3.848 47.327", "Si 5.752 -0.001 47.323", "Si 1.902 3.848 47.323", "Si 1.922 1.944 48.703", "Si 5.772 5.794 48.703", "Si 1.922 5.753 48.702", "Si 5.772 1.903 48.703", "Si 3.847 1.908 50.054", "Si -0.003 5.758 50.054", "Si 3.847 5.790 50.054", "Si -0.003 1.940 50.054", "Ge -0.020 -0.001 51.439", "Ge 3.829 3.849 51.439", "Si 3.863 -0.001 51.425", "Si 0.013 3.849 51.425", "Ge 1.951 -0.001 52.847", "Ge 5.801 3.849 52.847", "Si 5.744 -0.001 52.831", "Si 1.895 3.849 52.832", "Si 1.920 1.951 54.216", "Si 5.770 5.801 54.216", "Si 1.920 5.747 54.216", "Si 5.770 1.897 54.216", "Na 1.924 1.904 29.317"]}, "run_times": ["r²SCAN relaxation in our DFT code, 41 runs (160 to 321 atoms): 84 to 405 s each on 16 vCPUs (AMD EPYC, Intel Xeon).", "search of the dopant's sites with the learned potential PET-MAD (160 atoms): 408 s on 16 vCPUs (AMD EPYC).", "r²SCAN single point in our DFT code, 25 runs (2 to 161 atoms): 4 to 421 s each on 16 vCPUs (AMD EPYC, Intel Xeon).", "run in our DFT code that needed a larger machine (160 atoms): 154 s on 16 vCPUs (AMD EPYC).", "HSE06 single point in our DFT code (160 atoms): 221 s on 60 vCPUs (Intel Xeon).", "HSE06 single point in our DFT code, 4 runs (161 atoms): 126 to 168 s each on 32 vCPUs (AMD EPYC).", "HSE06 single point in our DFT code, 5 runs (160 to 161 atoms): 110 to 154 s each on 16 vCPUs (AMD EPYC).", "r²SCAN single point in our DFT code (320 atoms): 322 s on 60 vCPUs (Intel Xeon).", "r²SCAN single point in our DFT code, 3 runs (321 atoms): 256 to 304 s each on 32 vCPUs (AMD EPYC).", "r²SCAN band edges of a bulk crystal in our DFT code, 4 runs (2 to 8 atoms): 4 to 18 s each on 16 vCPUs (AMD EPYC).", "HSE06 band edges of a bulk crystal in our DFT code, 2 runs (2 to 8 atoms): 6 to 17 s each on 16 vCPUs (AMD EPYC)."]}